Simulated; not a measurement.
{"formula": "RbLiCoO3", "space_group": "Cmcm", "property": "band gap", "method": {"name": "HSE06, without phonons or spin–orbit coupling", "program": "dft", "known_error": "In our tests on 44 magnetic insulators of 3d metals, HSE06 missed the measured gap, mostly an edge of absorption, by 0.7 eV on average, and was usually too wide."}, "notes": ["Coordinates of k are in the reciprocal axes of the conventional cell.", "The remaining notes are on the crystal's structure and ground state.", "r²SCAN+U can choose the wrong magnetic order, or give one to a crystal that really has none."], "values": {"band_gap_eV": 1.89, "gap_type": "direct", "valence_top_at": "zone-boundary point k = (0.5, 0.5, 0.5)", "conduction_bottom_at": "zone-boundary point k = (0.5, 0.5, 0.5)", "least_direct_gap_eV": 1.89, "sizes_of_the_largest_moments_within_atomic_spheres_μB": {"Co": 2.11, "O": 0.52}}, "structure": {"cell": {"a": 5.507, "b": 10.102, "c": 5.377}, "sites": [["Rb", "4c", 0, 0.2328, 0.25], ["Li", "4c", 0, 0.9242, 0.25], ["Co", "4c", 0, 0.5507, 0.25], ["O", "4c", 0, 0.7251, 0.25], ["O", "8e", 0.276, 0, 0]], "relaxed_in": "r²SCAN+U (U = 2.3 eV on Co)", "starting_structure": "a calculated one from the Alexandria database"}, "ground_state": {"method": "r²SCAN+U", "program": "dft", "energy_above_hull_meV_per_atom": 100, "band_gap_eV": 0.63, "magnetic_order": "antiferromagnetic"}, "run_times": {"this_property": ["HSE06 single point with band energies (12 atoms, 48 k-points, bands at 3 k-points, spin-polarised): 38 s on 16 vCPUs (Intel Xeon)."]}}